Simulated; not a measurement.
{"formula": "Al2O3", "space_group": "Pna2_1", "property": "point defect", "of": {"defect": "C on O's site", "site": ["O", "4a", 0.0204, 0.8243, 0.1288]}, "method": {"name": "r²SCAN supercell at one k-point, searched from several starting structures in PBEsol, relaxed in VASP, given its energies by single points in our DFT code, corrected for its size, and set against HSE06's band edges", "program": "VASP 6.6.1 for the supercells' structures, with our DFT code for their energies, our DFT code for the band edges and the permittivity, and pydefect 0.10.1 for the correction", "known_error": "Twenty-four acceptors' levels were 0.26 eV from measured ones on average, and mostly too deep; formation energies were 0.5 eV off for Schottky and Frenkel pairs, nearly all in halides, and a like calculation of neutral oxygen vacancies was 0.8 eV off. All those tests but the oxygen vacancies' had VASP's energies for the supercells, and not our DFT code's. The cells weren't relaxed again in our DFT code, which would usually change the energies only slightly."}, "notes": ["The remaining notes are on the crystal's structure and ground state.", "A real form can lie above another if it is made at high pressure or temperature. DFT can also misrank two forms, as r²SCAN puts rutile above anatase, and hcp Co above bcc.", "The gap in r²SCAN is typically 20 to 30% too narrow, by our tests."], "caution": "Some of these results are doubtful; see the notes after them.", "structure": {"cell": {"a": 4.837, "b": 8.312, "c": 8.937}, "sites": [["Al", "4a", 0.1732, 0.0305, 0], ["Al", "4a", 0.1837, 0.66, 0.0098], ["Al", "4a", 0.1861, 0.346, 0.7881], ["Al", "4a", 0.177, 0.3476, 0.2007], ["O", "4a", 0.0204, 0.8243, 0.1288], ["O", "4a", 0.0216, 0.4881, 0.6353], ["O", "4a", 0.0186, 0.1685, 0.1411], ["O", "4a", 0.1567, 0.6686, 0.3742], ["O", "4a", 0.157, 0.999, 0.4054], ["O", "4a", 0.1567, 0.3388, 0.3997]], "relaxed_in": "r²SCAN", "starting_structure": "a measured one from the Crystallography Open Database"}, "values": {"host_band_gap_eV": 7.0, "stable_charges": null, "transition_levels": [{"charges": "+4/+3", "above_valence_band_eV": 1.84, "below_conduction_band_eV": 5.16}, {"charges": "+3/+2", "above_valence_band_eV": 2.4, "below_conduction_band_eV": 4.6}, {"charges": "+2/+1", "above_valence_band_eV": 2.44, "below_conduction_band_eV": 4.56}, {"charges": "+1/0", "above_valence_band_eV": null, "below_conduction_band_eV": null}, {"charges": "0/-1", "above_valence_band_eV": null, "below_conduction_band_eV": null}, {"charges": "-1/-2", "above_valence_band_eV": 4.4, "below_conduction_band_eV": 2.6}], "formation_energy_with_fermi_level_at_valence_band_top_eV": {"+4": -4.63, "+3": -2.79, "+2": -0.39, "+1": 2.04, "0": null, "-1": 7.7, "-2": 12.1}, "formation_energy_with_fermi_level_in_mid_gap_eV": null, "growth_for_these_energies": {"favours_the_defect": "most", "chemical_potentials_from_elements_at_0_K_eV": {"C": 0.0, "O": -5.12}, "in_equilibrium_with": ["elemental C", "solid Al₄CO₄ from the Materials Project"]}, "unpaired_electrons": {"+4": 0, "+3": 1, "+2": 2, "+1": 1, "0": 0, "-1": 1, "-2": 0}}, "ground_state": {"method": "r²SCAN", "program": "our DFT code", "energy_above_hull_meV_per_atom": 25, "magnetic_order": "none"}, "notes_on_the_results": {"notes": ["Charges from +4 to −2 were calculated, in a supercell of 80 atoms whose images lie 9.6 Å apart. There, at one mean-value k-point, away from Γ, VASP relaxed 24 defect structures with PBEsol, and then, with r²SCAN, the best at each charge that the defect held. A relaxation stops, often at its first step in the second functional, once it is predicted to gain under 4 meV more in the first or 8 meV in the second, and that gain is counted. One that runs out of steps may have up to 50 meV left. The size correction (after Kumagai and Oba) uses a static permittivity of 11.0 to 11.5 by axis. Of three sites it is on the one that is lowest at a charge of −2, by 0.58 and 1.40 eV in PBEsol. Its other charges were started only there, and on another site its levels may differ. Of the six sites that O has, only three were calculated.", "Aligned by the mean electrostatic potential, HSE06's valence-band top lies 0.92 eV below r²SCAN's, and its conduction-band bottom 0.08 eV above r²SCAN's, whose gap is 6.00 eV with the supercell's settings. Unless it is said below, a deep level stays put while those edges move, so its depth changes by that edge's shift.", "The formation energies and levels are from single points in our DFT code with r²SCAN, at the same k-point, on the structures that VASP relaxed: the perfect cell's and the defect's at charges of +4, +3, +2, +1, 0, −1 and −2. The elements' energies are our DFT code's too, as the chemical potentials are. The structures, the spins, the orbitals that decide which states count and the relaxation that follows a capture are VASP's. So are r²SCAN's own gap and band edges above.", "At a charge of −2, it has 5 Al at 1.92 to 2.05 Å, where O had 5 Al at 1.90 to 2.24 Å. At a charge of −1, with one unpaired electron and 60% of the atoms' spin on one C, it has 5 Al at 1.97 to 2.13 Å, where O had 5 Al at 1.90 to 2.24 Å. At a charge of +1, with one unpaired electron and 65% of the atoms' spin on one C, it has 1 O at 1.59 Å and 3 Al at 2.06 to 2.12 Å, where O had 5 Al at 1.90 to 2.24 Å (of which 2 Al are now 2.61 to 2.65 Å away), and lies 0.7 Å off the site. At a charge of +2, with two unpaired electrons and 64% of the atoms' spin on one C, it has 1 O at 1.42 Å and 1 Al at 2.14 Å, where O had 5 Al at 1.90 to 2.24 Å (of which 4 Al are now 2.21 to 3.02 Å away), and lies 1.0 Å off the site. At a charge of +3, with one unpaired electron and 62% of the atoms' spin on one C, it has 2 O at 1.45 Å and 2 Al at 2.21 to 2.40 Å, where O had 5 Al at 1.90 to 2.24 Å (of which 3 Al are now 2.83 to 3.58 Å away), and lies 1.5 Å off the site.", "The following capture's numbers are only for information, and aren't settled, since the energy of one of its two charges isn't. At a charge of +1 the defect can capture an electron from the conduction-band bottom, which frees 4.02 eV. The atoms then move, by 2.1 amu^½ Å in mass-weighted distance, and give 1.86 eV to phonons, so the emission peaks at 2.15 eV. Of that relaxation, 0.53 eV is the correction for the cell's size, mostly for the ions' polarisation beyond it. The motion and its forces are only those within the cell. By the forces that set off that motion, the phonons' mean energy is 77 meV, and so the Huang–Rhys factor is 24. That makes the band 0.89 eV wide at half its height in the cold, and 0.94 eV at 300 K. The two states' parabolas cross 0.62 eV up, which is the classical barrier to capture without light. Any error in HSE06's gap passes into these energies. This capture is at the level (+1/0), 2.98 eV above the valence-band top and 4.02 eV below the conduction-band bottom. That isn't among the levels above, since the state at a charge of 0 misses being stable by 0.15 eV where it comes nearest. In that state, it has 5 Al at 2.01 to 2.30 Å and 1 O at 2.02 Å, where O had 5 Al at 1.90 to 2.24 Å, and lies 0.4 Å off the site.", "The closed shell at a charge of 0 came out unstable beside a stable open one, from whose structure it wasn't started. So a lower form or spin of it may have been missed, and its energy and levels aren't settled. That charge may be the lowest in mid-gap, so the energy there isn't settled.", "These numbers aren't settled, and are only for information. The charges that came out stable are +4, +3, +2, +1, −1 and −2. With the Fermi level at the valence-band top, the formation energy came out at 5.02 eV at a charge of 0. Counted from the valence-band top, the runs put the level (+1/−1) at 2.83 eV. In mid-gap the formation energy came out at 4.20 eV.", "O₂ is taken as no richer than at 1000 K and 1 bar, and all else is at 0 K. With the Fermi level less than 1.16 eV above the valence-band top, or less than 0.95 eV below the conduction-band bottom, its energy is below zero, so it would form until it had pushed the Fermi level back.", "The size correction reaches 2.9 eV, so the energy at a charge of +4 and +3 is less sure. The charge +2 is stable by only 0.02 eV, which is within this method's error, so it may not be stable at all. Its structure at a charge of +4 isn't described here, and may differ by bonds that are broken or made. No charge more positive than +4 was calculated, though it may reach one, so a level may be missing, and the formation energy too high. Each charge's spin was chosen in PBEsol, at a k-point that splits degenerate levels, so a higher one may be the true one. Only the nearest neighbours are listed, so longer bonds may be left out. HSE06 often makes so wide a gap too narrow, by a few tenths of an eV or, in the widest, by over 2 eV, so levels may lie further from one edge or both than is given, and one just inside the true gap may be missed. The edges' error also passes into the formation energies of charged states, and of those with a shallow or localised carrier.", "The remaining notes are on the crystal's structure and ground state.", "The crystal lies 25 meV per atom above another structure of this formula, a measured one (COD 2300448) in space group R-3c."]}, "run_times": {"this_property": ["Our DFT code, r²SCAN single point, 9 runs: from 14 s (80 atoms, 1 k-point, charged cell) to 51 s (80 atoms, 1 k-point, spin-polarised, charged cell) on 4 vCPUs, summing to 3.6 min.", "Our DFT code, HSE06 single point (40 atoms, 16 k-points): 67 s on 16 vCPUs (AMD EPYC).", "Our DFT code, r²SCAN single point with band energies (40 atoms, 54 k-points, bands at 4 k-points): 10 s on 16 vCPUs (AMD EPYC).", "Our DFT code, r²SCAN DFPT Γ-point phonons, permittivity and Born charges with their ground state (40 atoms, 24 k-points, further k-points of its own for the field's response): 94 s on 16 vCPUs (AMD EPYC).", "pydefect, finite-size charge corrections, 27 runs: 1 to 3 s each on 4 vCPUs, summing to 63 s.", "Its runs, timed or not, include those on the perfect crystal, and any on an element, but not those behind its hull of competing phases."]}}